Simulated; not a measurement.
{"formula": "CsUI6", "space_group": "R-3", "property": "orbital make-up of the electronic states", "method": {"name": "r²SCAN+U (U = 1 eV on uranium), with Löwdin's projections of the states", "program": "dft", "known_error": "We haven't tested it with a U on an f shell, and without a U another choice of orbitals often changes a share by 10 to 60% of itself, and typically moves a centre by 0.1 eV, or by 0.3 for an early metal's d and 0.7 for a metal's p."}, "notes": ["The DFT code projects the states on free atoms' orbitals, made orthogonal by Löwdin's method, and our own script averages over energy, so counts and shares are approximate.", "A shell's centre is the mean energy of the middle 80% of its filled states, over all its element's atoms, and its marks are the means around their 10% and 90% points. Its count includes its share of the bonds, so a formally empty shell has one too.", "Energies are from the valence-band top, and states are counted down to −12 eV, or −17 for Cs 5p, U 6d and I 5p. A shell may have gaps between its marks, so its centre is a mean and needn't be a level. Weight in a distant band can pull a mark far out, and the centre too.", "The U lowers the filled states of the shell that it acts on and raises the empty ones, so these figures depend on its size.", "In reality the 5f states of U are much changed by spin–orbit coupling and by correlation, which are left out, so their figures are only a rough guide.", "The shares of the highest filled and the lowest empty state are means over any states that are degenerate with them. Those within 0.3 eV can differ, since a flatter band nearby can outweigh that state.", "The rest of the states lies in shells that aren't named, such as most elements' outer s, or in no orbital, as between the atoms. Most metals' empty p shells aren't projected on, so their neighbours' counts and shares take in part of that weight.", "The empty d shell of Cs isn't projected on, so the other atoms' shares take in part of that weight.", "The d shell of U is wide enough to take in part of the neighbours' states, so its weight in the filled states can be too high.", "These states are calculated without spin–orbit coupling, which would split Cs 5p and I 5p.", "The remaining notes are on the crystal's structure and ground state.", "The ground state's moments on uranium are the spins alone, without the orbital moments that spin–orbit coupling brings. The real moments on uranium, and their order, may be quite different, or they may vanish.", "In our tests on UO₂, CeO₂ and CeF₃, the gap in r²SCAN+U was about 1 to 3 eV too narrow (against the measured gaps in Chen and Kaltsoyannis, J. Phys. Chem. C 126, 11426, 2022; Lukens et al., Chemical Science, 2023; and Itoh et al., Journal of Luminescence, 2009).", "With spin–orbit coupling a gap in r²SCAN+U is usually too narrow, so it needn't be nearer the real one than the gap without.", "r²SCAN+U can choose the wrong magnetic order, or give one to a crystal that really has none."], "caution": "The crystal's structure or ground state is in some doubt; see the notes after the results.", "values": {"filled_shells": {"Cs 5p": {"electrons_per_atom": 6.0, "centre_eV": -7.57, "lower_mark_eV": -7.6, "upper_mark_eV": -7.5}, "U 6d": {"electrons_per_atom": 2.7, "centre_eV": null, "lower_mark_eV": null, "upper_mark_eV": -1.3}, "U 5f": {"electrons_per_atom": 2.8, "centre_eV": -0.91, "lower_mark_eV": -1.3, "upper_mark_eV": -0.5}, "I 5p": {"electrons_per_atom": 5.2, "centre_eV": -1.21, "lower_mark_eV": -2.4, "upper_mark_eV": -0.2}}, "shares_within_0.3_eV_of_the_valence_band_top_percent": {"I 5p": 98, "U 5f": 2, "the rest": 1}, "shares_within_0.3_eV_of_the_conduction_band_bottom_percent": {"U 5f": 65, "I 5p": 33, "the rest": 2}, "shares_of_the_highest_filled_state_percent": {"I 5p": 99, "U 5f": 1}, "shares_of_the_lowest_empty_state_percent": {"U 5f": 71, "I 5p": 27, "the rest": 2}}, "structure": {"cell": {"a": 11.429, "c": 10.182}, "sites": [["Cs", "3a", 0, 0, 0], ["U", "3b", 0, 0, 0.5], ["I", "18f", 0.0556, 0.2312, 0.6679]], "relaxed_in": "r²SCAN+U (U = 1 eV on uranium)", "starting_structure": "a calculated one from the Alexandria database"}, "ground_state": {"method": "r²SCAN+U", "program": "dft", "energy_above_hull_meV_per_atom": 18, "magnetic_order": "antiferromagnetic"}, "notes_on_the_results": {"notes": ["Part of U 6d lies far down, among the s bands, which pull its lower mark down to −11.4 eV, and can pull its centre too, which comes out at −3.12 eV, so neither is given as a value.", "The highest energy at which Cs 5p holds most of the states is −7.51 eV, and the next band begins 4.60 eV above that.", "The remaining notes are on the crystal's structure and ground state.", "The crystal's relaxation began in space group C2/m with 8 atoms in the primitive cell, and didn't keep that symmetry, though it ended within 0.03 Å of some that it had lacked.", "The electrons with a U may settle in several states, and this is the lowest that a search found in this cell. An order of f orbitals can distort a crystal far more here than it really does."]}, "run_times": {"this_property": ["r²SCAN+U single point with density of states (16 atoms, 36 k-points, 240-point k-mesh for the density of states, spin-polarised): 2.6 min on 16 vCPUs (Intel Xeon)."]}}